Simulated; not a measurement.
{"formula": "Ca3NiP4", "space_group": "Immm", "property": "Bader charges", "method": {"name": "r²SCAN, with Bader's analysis of the density", "program": "our DFT code", "known_error": "In our tests on over 100 crystals, our DFT code's and VASP's mean charges of an element differed by 0.01 e in the median, and by about 0.3 e at most, in perchlorates, where our DFT code's match a calculation with all the electrons."}, "notes": ["A Bader charge is not an oxidation state: in a salt it's usually smaller, and in an alloy it also counts how the atoms share the space.", "Our own script averages the atoms' charges, and gives any maximum of the density on a bond between two like atoms of a non-metal or metalloid to those atoms.", "Electrons between the atoms, as in an electride, count as an atom's unless the density has a maximum there."], "structure": {"cell": {"a": 4.421, "b": 5.256, "c": 14.339}, "sites": [["Ca", "2a", 0, 0, 0], ["Ca", "4j", 0.5, 0, 0.3084], ["Ni", "2c", 0.5, 0.5, 0], ["P", "8l", 0, 0.2867, 0.383]], "relaxed_in": "r²SCAN", "starting_structure": "a calculated one from the Alexandria database"}, "values": {"mean_charges_e": {"Ca": 1.42, "Ni": 0.06, "P": -1.08}, "mean_basin_volumes_Å3": {"Ca": 14.0, "Ni": 16.1, "P": 27.1}}, "ground_state": {"method": "r²SCAN", "program": "our DFT code", "energy_above_hull_meV_per_atom": 79, "magnetic_order": "none"}, "run_times": {"this_property": ["Our DFT code, r²SCAN single point with Bader charges (8 atoms, 576 k-points): 19 s on 4 vCPUs (AMD EPYC)."]}}